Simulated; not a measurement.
{"property": "core-level binding energies and their shifts (XPS)", "surface": "hydroxylated wurtzite ZnO(0001), with 5.6 bridging OH per nm²", "species": "What this step leaves on the surface.", "step": "Surface group's replacement, on hydroxylated wurtzite ZnO(0001), with 5.6 bridging OH per nm²: HCOOH replaces a surface OH with O₂CH, releasing H₂O", "equation": "OH* + HCOOH → O₂CH* + H₂O", "notation": "A star marks what is bound to the surface.", "molecules": ["HCOOH, formic acid", "H₂O, water"], "structure_from": "r²SCAN+rVV10 in our DFT code relaxed it, after a search with a learned potential. In that functional the step's energy is -1.05 eV, where a negative one is downhill. That doesn't show that the step occurs, and the product may have lower forms.", "series": ["Core levels after a step on several surfaces: HCOOH replaces a surface OH with O₂CH, releasing H₂O, changing the surface", "Core levels after a step on hydroxylated wurtzite ZnO(0001), with 5.6 bridging OH per nm²: HY replaces a surface OH with Y, releasing H₂O, changing the molecule HY"], "slab": "The slab was cut from the bulk crystal, with 4 bilayers, of which the lowest 2 are held. It has one OH for every two top Zn, at places that were sought with the learned potential PET-MAD and ranked in r²SCAN+rVV10. Its back has H on half of the O, which fills its bands. Here its cell has 55 O, 48 Zn, 12 H and C in all, on 1.08 nm², which makes 0.92 of the added species per nm². The slab is undoped, so the field of the crystal's spontaneous polarisation isn't screened by carriers.", "definition": "A binding energy is the energy that takes one electron out of that atom's core shell, with the other electrons relaxed and the nuclei held, as in the main line of an X-ray photoelectron spectrum (XPS). It counts from the clean face's vacuum level, with the substrate's own lines held where they are on the clean face, as spectra are aligned in practice. A measured spectrum counts from the sample's Fermi level, and so lies several eV lower, so it's the distances between the lines here, the substrate's included, that compare with one. A shift is this line less the other, so that a positive one is a higher binding energy. Its initial-state part is the change in the depth of the shell's Kohn–Sham level without a hole, and its final-state part is the rest, which is negative where the hole is better screened. Satellites, multiplets and vibrations are left out.", "method": "Plane-wave PAW DFT in VASP 6.6.1, in r²SCAN, HSE06 and PBEsol, all on that one structure, with a cutoff of 450 eV, real-space projectors, Gaussian smearing of 0.05 eV, the Γ point, and the Coulomb kernel cut off across the vacuum. The PAW files are O, Zn, H and C. Each energy is the difference of two self-consistent total energies, with and without the hole (ΔSCF). The hole is spherical and has no spin, and the rest of the core is frozen. The runs have no spin. The electron leaves the slab. Our own classical correction turns the thin slab, with a hole in every cell, into a thick solid with one hole. It treats the hole as a charge in a layered dielectric (after Komsa and Pasquarello, Phys. Rev. Lett. 110, 095505, 2013), whose permittivity is the slab's own answer to a field in r²SCAN. With a hole the bands' fillings are held, with few or no empty bands, so VASP's warnings of too few bands and of their order are expected. The energy is minimised until a step gains under 3 meV, or for at most 16 steps (twice, if those still gain over 30), in PBEsol from the ground state's orbitals, and then in each other functional from the last one's. That aims at the state which grows out of the ground state, though where the hole pulls an empty level down, electrons can drift into it. Charges are Bader's, from critic2, and count the hole's own. They're only a rough guide to a shift, since a hole makes its atom's basin swell, and the border between two atoms of one element moves easily. So a species' gain of Bader electrons overstates what the hole draws from the slab, most of all where its atom is bonded to the surface. A bond here is a distance within about 0.4 Å of the sum of two covalent radii.", "scale": "The calculation gives only differences, so each functional is made to match one measured line of each element, which no shift depends on: O 1s at 539.9 eV in H2O gas (as given by Ozaki et al., 2016); C 1s at 290.84 eV in CH4 gas (as given by Wang and Chong, 2025); Zn 2p3/2 at 1021.8 eV from the Fermi level in zinc (as given by the X-Ray Data Booklet), with HSE06 made to match r²SCAN on ZnMe2 gas instead. ", "known_errors": "Our lab check was on OH, water and small molecules on oxides, half of them on TiO₂. r²SCAN missed 14 measured shifts between two lines of one element in one sample by 0.30 eV on average, or 11% of their mean size (HSE06 by 0.31 eV and PBEsol by 0.29 eV), and by 1.1 at most, and had the right sign in 14 of the 14 of 0.2 eV or more. It missed 4 distances between lines of unlike elements by 0.34 eV on average, or 0.16% (HSE06 by 0.26 eV and PBEsol by 0.53 eV), and by 0.5 at most. That met our own marks. The scale of Zn is set in a metallic crystal, and carries over to other materials less well. On such scales r²SCAN's binding energies of gases were off from measurements by -0.1 to +0.1 eV for Sn, -1.2 to -0.3 eV for Ti, -1.1 to -0.3 eV for Cr, +0.3 to +0.4 eV for Fe and +0.2 to +0.9 eV for Co (at most 0.3%), and no other element was tested. A distance between such a line and another element's has that error too, and shifts between like compounds should be surer. On the molecules by which we chose the PAW files, r²SCAN's shifts differed on average from those of all-electron PySCF, whose whole core relaxes, by 0.03 eV for O (2%; 8 molecules; 0.05 eV in the final-state part alone), 0.05 eV for C (1%; 10 molecules; 0.03 eV in the final-state part alone) and 0.14 eV for Zn (6%; 3 molecules; 0.29 eV in the final-state part alone). In tests on a few insulators and semiconductors, a line moved by 0.03 eV on average and 0.16 at most with the holes twice as far apart, at the same coverage (21 holes, in PBEsol); by 0.03 eV on average and 0.10 at most with a thicker slab (9 holes, in PBEsol); by 0.01 eV on average and 0.08 at most with a finer k-mesh (15 holes, in PBEsol); by 0.03 eV on average and 0.13 at most with a cutoff of 600 eV and exact projectors (9 holes, in r²SCAN). Between our thin slabs of one compound, the distance of the substrate's own lines from each other varies by up to about 0.4 eV (0.7 in SrTiO₃). No shift of a surface species from a free molecule was checked against measurements, and such a one also has the error of the face's vacuum level. The lines are for this coverage, and include the field of the species in the other cells. In three PBEsol tests outside metals, a quarter of the coverage moved a line by 0.14 to 0.37 eV, or 14 to 27% of the species' change to the vacuum level. A line also depends on its structure: bonds 0.02 Å shorter moved one molecule's Hf 4f by 0.22 eV.", "substrate": {"about": "Its own lines are of a hole on one atom near the clean slab's middle, which is only 5 Å under its outermost atoms, moved by their initial-state shifts to the mean of that element's atoms there.", "doubt": "This polar slab has a field of its own, which tilted the inner levels by about 0.14 eV a bilayer in a PBEsol test of one ending. That lowers the top's lines against the substrate's own by roughly 0.2 eV, which isn't taken out, and can be most of a shift.", "binding_energy_eV": {"Zn 2p3/2": {"r²SCAN": 1024.07, "HSE06": 1024.06, "PBEsol": 1024.09}, "O 1s": {"r²SCAN": 533.28, "HSE06": 533.11, "PBEsol": 533.52}}, "standard_deviation_of_those_atoms'_levels_in_r²SCAN_eV": {"Zn": 0.13, "O": 0.07}, "electronic_permittivity_in_the_slab's_middle_in_r²SCAN": 4.6, "change_of_the_vacuum_level_from_the_clean_face's_in_r²SCAN_eV": 0.7}, "lines": [{"line": "O 1s", "atom": "O1", "which_is": "O in CHO2, bonded to C, and to Zn of the surface", "atoms_like_it_with_itself": 2, "bond_lengths_ang": {"C": [1.25], "surface Zn": [2.02]}, "height_over_the_clean_face's_outermost_heavy_atom_ang": 0.6, "binding_energy_eV": {"r²SCAN": 535.61, "HSE06": 535.58, "PBEsol": 535.63}, "shifts": [{"from": "the substrate's own line", "eV": {"r²SCAN": 2.33, "HSE06": 2.46, "PBEsol": 2.11}, "initial-state_part_in_r²SCAN_eV": 1.04, "final-state_part_in_r²SCAN_eV": 1.29}, {"from": "free HCOOH's O bonded to C", "eV": {"r²SCAN": -3.27, "HSE06": -3.3, "PBEsol": -3.33}, "initial-state_part_in_r²SCAN_eV": -1.14, "final-state_part_in_r²SCAN_eV": -2.13}], "in_r²SCAN": {"bader_charge_without_and_with_the_hole_e": [-1.25, -0.72], "species'_gain_of_bader_electrons_with_the_hole": 0.21, "correction_for_the_hole's_images_already_included_eV": 3.06}}, {"line": "C 1s", "atom": "C2", "which_is": "C in CHO2, bonded to H and 2 O", "atoms_like_it_with_itself": 1, "bond_lengths_ang": {"H": [1.11], "O": [1.25, 1.26]}, "height_over_the_clean_face's_outermost_heavy_atom_ang": 1.2, "doubt": "Its energy was slow to settle, probably as electrons drifted into a level that the hole pulls down. So every functional's value may include some or all of that transfer, and a measured line may be split, or lie higher. ", "binding_energy_eV": {"r²SCAN": 291.83, "HSE06": 292.22, "PBEsol": 291.72}, "shifts": [{"from": "free HCOOH's C bonded to H and 2 O", "eV": {"r²SCAN": -3.9, "HSE06": -3.7, "PBEsol": -3.86}, "initial-state_part_in_r²SCAN_eV": -1.43, "final-state_part_in_r²SCAN_eV": -2.47}], "in_r²SCAN": {"bader_charge_without_and_with_the_hole_e": [1.67, 0.45], "species'_gain_of_bader_electrons_with_the_hole": 0.47, "correction_for_the_hole's_images_already_included_eV": 2.95}}, {"line": "Zn 2p3/2", "atom": "Zn3", "which_is": "surface Zn bonded to 3 O, and to O of the species", "atoms_like_it_with_itself": 2, "bond_lengths_ang": {"O": [1.93, 1.94, 1.95], "species O": [2.02]}, "height_over_the_clean_face's_outermost_heavy_atom_ang": -1.4, "binding_energy_eV": {"r²SCAN": 1024.26, "HSE06": 1024.31, "PBEsol": 1024.26}, "shifts": [{"from": "the substrate's own line", "eV": {"r²SCAN": 0.19, "HSE06": 0.25, "PBEsol": 0.17}, "initial-state_part_in_r²SCAN_eV": 0.01, "final-state_part_in_r²SCAN_eV": 0.18}], "in_r²SCAN": {"bader_charge_without_and_with_the_hole_e": [1.29, 1.89], "range_of_the_like_atoms'_initial-state_shifts_from_this_one_eV": [0.0, 0.27], "correction_for_the_hole's_images_already_included_eV": 2.8}}, {"line": "O 1s", "atom": "O4", "which_is": "surface O bonded to H and 2 Zn", "atoms_like_it_with_itself": 1, "bond_lengths_ang": {"H": [0.96], "Zn": [2.0, 2.09]}, "hydrogen_bonds": ["donated to O, 2.12 Å from the H"], "height_over_the_clean_face's_outermost_heavy_atom_ang": 0.2, "binding_energy_eV": {"r²SCAN": 533.91, "HSE06": 533.82, "PBEsol": 534.01}, "shifts": [{"from": "the substrate's own line", "eV": {"r²SCAN": 0.64, "HSE06": 0.71, "PBEsol": 0.48}, "initial-state_part_in_r²SCAN_eV": -0.38, "final-state_part_in_r²SCAN_eV": 1.02}], "in_r²SCAN": {"bader_charge_without_and_with_the_hole_e": [-1.29, -0.8], "correction_for_the_hole's_images_already_included_eV": 2.95}}, {"line": "Zn 2p3/2", "atom": "Zn5", "which_is": "surface Zn bonded to 4 O", "atoms_like_it_with_itself": 1, "bond_lengths_ang": {"O": [1.96, 1.97, 1.99, 2.11]}, "height_over_the_clean_face's_outermost_heavy_atom_ang": -1.3, "binding_energy_eV": {"r²SCAN": 1024.76, "HSE06": 1024.83, "PBEsol": 1024.69}, "shifts": [{"from": "the substrate's own line", "eV": {"r²SCAN": 0.69, "HSE06": 0.77, "PBEsol": 0.6}, "initial-state_part_in_r²SCAN_eV": 0.48, "final-state_part_in_r²SCAN_eV": 0.21}], "in_r²SCAN": {"bader_charge_without_and_with_the_hole_e": [1.29, 1.85], "correction_for_the_hole's_images_already_included_eV": 2.77}}], "agreement_of_the_functionals": {"shifts_whose_sign_they_agree_on": 6, "shifts_whose_sign_they_disagree_on": 0, "their_mean_span": "0.18 eV, or 10% of the shifts' mean size"}, "clean_face's_top_atoms'_binding_energies_in_r²SCAN_eV": ["O bonded to H and 3 Zn, 0.0 Å deep: 534.63", "Zn bonded to 5 O, 1.1 Å deep: 1024.53", "Zn bonded to 4 O, 1.4 Å deep: 1024.38", "O bonded to 4 Zn, 1.7 Å deep: 533.29", "O bonded to 4 Zn, 2.1 Å deep: 533.06"], "structure": {"about": "In Å, with z along the outward normal. The atoms with lines are numbered, and the rest of the species and the slab's nearest atoms follow.", "cell_ang": [[11.174, 0.0, 0.0], [-5.587, 9.677, 0.0], [0.0, 0.0, 23.0]], "atoms": ["O1 0.00 0.00 0.00", "C2 1.04 -0.42 0.57", "Zn3 -0.41 -0.03 -1.98", "O4 0.99 -3.71 -0.42", "Zn5 2.33 1.80 -1.94", "O 2.04 -0.99 0.07", "H 1.07 -0.26 1.67", "H 1.34 -2.99 0.11", "O -2.29 0.03 -2.41", "O 0.56 -1.60 -2.60", "O 0.53 1.54 -2.66", "O 3.40 3.37 -2.42", "O 3.35 0.14 -2.36", "Zn -0.28 -3.25 -1.89", "Zn 2.38 -1.54 -1.88", "Zn 2.20 -4.85 -1.68", "O 1.34 3.14 -0.65", "O 0.52 -4.82 -2.75", "H 1.12 -6.32 0.29", "H 1.23 2.99 0.30", "O 1.23 -6.55 -0.64", "Zn -0.29 3.19 -1.97", "Zn -2.26 0.04 -4.38", "O 3.35 -3.21 -2.31", "Zn 3.37 3.31 -4.42", "Zn 2.27 4.93 -1.76", "O 2.44 1.68 -5.07", "Zn 0.54 -1.58 -4.55", "Zn 3.36 0.06 -4.39", "O -0.43 0.01 -5.17", "Zn 0.52 1.63 -4.61"]}, "run_times": ["the ground state of a slab in VASP, in PBEsol and then r²SCAN and then HSE06, with its answer to a field (116 atoms): 1,882 s on 16 vCPUs (Intel Xeon).", "a core hole of a slab in VASP, in PBEsol and then r²SCAN and then HSE06, 5 runs (116 atoms): 1,046 to 1,776 s each on 16 vCPUs (AMD EPYC, Intel Xeon)."]}